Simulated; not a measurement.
{"formula": "OsOF3", "space_group": "Cmcm", "property": "electric field gradients and quadrupole couplings", "method": {"name": "r²SCAN+rVV10", "program": "dft", "known_error": "These runs use the DFT code's usual PAW data, as the ground state did."}, "notes": ["The gradients are for atoms at rest. Vzz is the tensor's principal value of largest size. A coupling is the size of eQVzz/h, for the isotope's tabulated quadrupole moment Q (Stone, IAEA, INDC(NDS)-0833, 2021). A site's number counts its element's sites in the structure's order.", "Spin–orbit coupling is left out, which can move the gradients at and beside Os. In our tests it moved some heavy elements' by next to nothing, and Bi's in Bi₂Se₃ by over half.", "We haven't compared a gradient at Os with measurement, so the known error doesn't cover it.", "The gradients are those of the magnetic state, whose order, uneven filling of the orbitals or slight distortion can give a site a gradient or an asymmetry that the structure's symmetry forbids. Where it makes a site's atoms differ, the largest is given. An NQR line leaves out the hyperfine field of that order, which would split it.", "The gradient at Os depends on how its open d shell is filled, which spin–orbit coupling, left out here, can change. In our tests on four salts of Fe with nearly degenerate d orbitals, the splittings were mostly 1.6 to 3 times too large.", "The remaining notes are on the crystal's structure and ground state.", "Without a U, the gap in r²SCAN+rVV10 of a compound with moments on an open d shell can be several times too narrow.", "With spin–orbit coupling a gap in r²SCAN+rVV10 is usually too narrow, so it needn't be nearer the real one than the gap without.", "The magnetic orders were compared without spin–orbit coupling, which is strong on Os, and can change which is lowest.", "r²SCAN+rVV10 can choose the wrong magnetic order, or give one to a crystal that really has none."], "caution": "The crystal's structure or ground state is in some doubt; see the notes after the results.", "values": {"sites": {"Os": {"Vzz_1e21_V_per_m2": -22.7, "asymmetry": 0.21, "Vzz_axis": "along a (towards a neighbouring F)", "isotope": "189Os", "quadrupole_coupling_size_MHz": 472, "highest_NQR_line_MHz": 238}, "O": {"Vzz_1e21_V_per_m2": 8.28, "asymmetry": 0.41, "isotope": "17O", "quadrupole_coupling_size_MHz": 5.13, "highest_NQR_line_MHz": 1.49}, "F1": {"Vzz_1e21_V_per_m2": 20.1, "asymmetry": 0.05}, "F2": {"Vzz_1e21_V_per_m2": 15.8, "asymmetry": 0.03}}}, "structure": {"cell": {"a": 7.956, "b": 5.393, "c": 5.384}, "sites": [["Os", "4c", 0, 0.2224, 0.25], ["O", "4a", 0, 0, 0], ["F", "4b", 0, 0.5, 0], ["F", "8g", 0.2356, 0.2601, 0.25]], "relaxed_in": "r²SCAN+rVV10", "starting_structure": "a calculated one from the Open Quantum Materials Database"}, "ground_state": {"method": "r²SCAN+rVV10", "program": "dft", "energy_above_hull_meV_per_atom": 18, "magnetic_order": "antiferromagnetic"}, "notes_on_the_results": {"notes": ["By Löwdin's projections in the DFT code, Os's d orbitals hold 5.59 electrons, and dxy + dx²−y² − (dxz + dyz)/2 − dz² is −0.04, with z along the axis of Vzz. These counts move charge from anions to cations, so they compare only between sites with like neighbours, and to about 0.03 electron. A positive imbalance makes Vzz more positive, but uneven p orbitals, which aren't counted, often outweigh it.", "The remaining notes are on the crystal's structure and ground state.", "The crystal lies 18 meV per atom above another structure of this formula, one built by analogy with a form of NbOF₃, in space group P2_12_12_1."]}, "run_times": {"this_property": ["r²SCAN+rVV10 single point with electric field gradients (20 atoms, 192 k-points, spin-polarised): 34 s on 4 vCPUs (Intel Xeon).", "r²SCAN+rVV10 single point (20 atoms, 192 k-points, spin-polarised): 62 s on 16 vCPUs (Intel Xeon).", "Together these used 19 vCPU-minutes."]}}